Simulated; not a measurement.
{"property": "formation energy and charge levels of a defect in a 2D semiconductor or insulator", "host": "monolayer MoTe₂ (2H)", "formula": "MoTe2", "defect": "a vacancy on a site of Mo beside a vacancy on a site of Te", "symbol": "v_Mo–v_Te", "series": ["Atoms on a site of Mo, beside a vacancy on a site of Te, in monolayer MoTe₂, with what is put in changing", "Monolayers with a vacancy on the site of a cation beside a vacancy on the site of an anion, with the host changing"], "method": "Plane-wave PAW DFT in our DFT code, on a free-standing monolayer that repeats only in its plane, with no symmetry and no vibrations. r²SCAN+rVV10 made 122 rough relaxations in a cell of 36 sites at one k-point, from different sites, remade bonds, random moves and net spins, and from the lowest neutral shapes among 120 relaxations in the learned potential PET-MAD and in another. r²SCAN+rVV10 relaxed the lowest few at each charge in the main cell of 108 sites at Γ, and HSE06, which has no dispersion here, relaxed the lowest few of those, and each charge's shape at the next. r²SCAN+rVV10 also tried HSE06's lowest. rev-vdW-DF2 relaxed only r²SCAN+rVV10's lowest, or failing that HSE06's. Each of these three functionals has its own lattice, which is held. Forces were brought under 0.025 eV/Å. The charges from −2 to +2 were tried. The screened hybrid is a single point on HSE06's structure. It is r²SCAN with a share of exact exchange that follows the sheet's calculated screening, from 5% at short range to 100% at long range. Spin–orbit coupling is only in the values that name it, which are single points with any moment along the normal. Each listed charge's lowest state in the main cell was tested by our DFT code's search for lower electronic states. A charged cell is corrected to a lone defect by our own form of the dielectric-slab correction (after Komsa and others, Phys. Rev. X 4, 031044), with r²SCAN+rVV10's static polarisabilities and the far atoms' potentials.", "lab_check_and_known_error": "This kind missed its lab check for levels, sites and ionisation energies, and passed it for the type of doping. The levels were measured by tunnelling in Mo and W dichalcogenides on substrates, while these sheets are free, and are themselves uncertain by 0.1 to 0.35 eV. With spin–orbit shifts added, HSE06's one-electron levels missed 21 measured depths by 0.30 eV on average (14% of the gap, against a mark of 10%), mostly by being shallower, and ordered 87% of clearly different pairs rightly. Its charge transition levels missed 12 by 0.29 eV (15%), the screened hybrid's by 0.27 (14%), and both ordered only 55% rightly. HSE06 had the measured type of doping in 24 of 26 cases, and the site, shape or spin in 10 of 14, some of them measured on thicker crystals, and two hosts' ionisation energies missed by 3% on average. Before doubtful measurements were set aside those were 25 of 29, 10 of 15 and, for three hosts, 6%. No formation energy was checked against a measurement. In r²SCAN+rVV10, and mostly in Mo and W dichalcogenides, a cell about twice as large moved formation energies and levels by 0.02 eV on average (under 1% of the mean energy or gap), though a shallow carrier's can move by 0.2. In that functional VASP repeated 49 formation energies to 0.02 eV on average (0.7% of their mean size), and 99 levels to under 0.01 eV (0.3% of the gap). In 59 cases from across this kind, a search with three times the starts found an HSE06 state that was over 0.1 eV lower (4% of a typical gap) at 10 of 195 charges, by up to 0.85 eV, though at none in a Mo or W dichalcogenide.", "definitions": "A defect counts as named while its guests stay near their sites and no other atom leaves its own by most of a bond. Other defects of the same atoms, such as swaps, weren't searched in full. Charge transition levels are thermodynamic, between the lowest shapes and spins found at each charge, and include the weakly screened energy of charging a sheet in vacuum. Of the band gaps, only the screened hybrid's and G₀W₀'s have that energy too, so a level just beyond another method's edge (a negative depth) can be inside a free sheet's gap. The screened hybrid's depths can be a few tenths of an eV too large, as its gap is mostly wider than G₀W₀'s and lacks spin–orbit coupling. A substrate or a dielectric would narrow the gap, and make donors and acceptors shallower. A carrier spreads over the cell if its mean weight on the outer half of the atoms is over 60% of that on all. A charge that is only such a carrier isn't counted, and a method that doesn't hold a charge has no value for its levels. A defect that is positive at mid-gap acts as a donor, and one that is negative as an acceptor, while a neutral one may still be a deep trap. There two charges are given where a level lies within 0.1 eV, and a neutral defect's spread carrier counts as given up. The screening length is 2π times the in-plane polarisability. One-electron levels are Kohn–Sham eigenvalues above that method's valence band, aligned by the far atoms with no charge correction. They're among the ten bands on either side of the last filled one, less those that spread over the cell. Without spin or spin–orbit coupling each holds two electrons. HSE06's solid reservoirs have r²SCAN+rVV10's cells, which are scaled to its own minimum unless they hold layers, chains or molecules. In a limit that is rich in one of the host's elements, the monolayer sets the other's, and no further compound is considered. A method in which the monolayer is unstable against its elements has no such limits. Heights count from the bent sheet, and nearest atoms are in Å from the defect's middle, with z along the normal. Moments are Hirshfeld's. A small v is a vacancy.", "notes": ["v_Mo–v_Te(+1) has opposed moments in HSE06, which favours them, so it may be a broken-symmetry stand-in for the true spin state. Its largest moment is 0.5 μB there, and 0.5 in r²SCAN+rVV10.", "v_Mo–v_Te(0) has opposed moments in HSE06, which favours them, so it may be a broken-symmetry stand-in for the true spin state. Its largest moment is 0.5 μB there, and 0.4 in r²SCAN+rVV10.", "v_Mo–v_Te(-1) has opposed moments in HSE06, which favours them, so it may be a broken-symmetry stand-in for the true spin state. Its largest moment is 0.7 μB there, and 0.3 in r²SCAN+rVV10.", "v_Mo–v_Te(-2) has opposed moments in HSE06, which favours them, so it may be a broken-symmetry stand-in for the true spin state. Its largest moment is 0.7 μB there, and 0.0 in r²SCAN+rVV10, where a search found a state only 7 meV lower, probably with moments.", "In HSE06 the level to the charge +2 lies well inside the valence band, and isn't listed.", "In HSE06 the charge -2 is stable over less than 0.15 eV, which is within the method's error."], "host_values": {"lattice_constants_Å": {"HSE06": [3.512], "r²SCAN+rVV10": [3.54], "rev-vdW-DF2": [3.538]}, "bonds_in_HSE06_Å": {"Mo–Te": [2.7]}, "band_gap_eV": {"HSE06": 1.57, "screened hybrid": 1.9, "r²SCAN+rVV10": 1.17, "rev-vdW-DF2": 1.11, "r²SCAN+rVV10 with spin–orbit coupling": 1.04, "G₀W₀ from r²SCAN, on HSE06's structure": 1.67}, "valence_band_from_the_vacuum_eV": {"HSE06": -5.22, "screened hybrid": -5.4, "r²SCAN+rVV10": -5.08, "rev-vdW-DF2": -5.08, "r²SCAN+rVV10 with spin–orbit coupling": -4.95}, "static_screening_length_in_r²SCAN+rVV10_Å": 67.6, "carriers_trapped_by_the_perfect_sheet": {"about": "In the same cells and methods, the sheet with no defect was searched for a pair of holes or of electrons that traps itself, from joined atoms and broken bonds, and in HSE06 for a single carrier, from a few distortions. A positive depth means that they are lower trapped than in the band, and a negative one that the state is metastable. No barrier to trapping was calculated, and none of this was checked against a measurement.", "states": [{"carriers": "an electron", "structure_in_HSE06": "No bond is made or broken. The largest moment is 0.78 μB, on Mo.", "transition": "(0/-1)", "below_the_conduction_band_eV": {"HSE06": -0.06, "screened hybrid": 0.02}}, {"carriers": "two electrons", "structure_in_HSE06": "No bond is made or broken. The largest moment is 0.80 μB, on Mo.", "transition": "(0/-2)", "below_the_conduction_band_eV": {"HSE06": -0.33, "screened hybrid": -0.24}}]}, "formation_energy_eV_per_formula_unit": {"HSE06": -1.0, "r²SCAN+rVV10": -0.66, "rev-vdW-DF2": -0.53}}, "formation_energy_when_neutral_eV": {"from bcc Mo and solid Te (P3_121)": {"HSE06": 4.92, "r²SCAN+rVV10": 4.63, "rev-vdW-DF2": 4.31}, "Mo-rich": {"HSE06": 4.42, "r²SCAN+rVV10": 4.3, "rev-vdW-DF2": 4.05}, "Te-rich": {"HSE06": 3.92, "r²SCAN+rVV10": 3.96, "rev-vdW-DF2": 3.78}}, "energy_to_part_it_into_its_two_neutral_defects_eV": {"HSE06": 1.88, "r²SCAN+rVV10": 1.86, "rev-vdW-DF2": 1.92}, "charge_with_the_Fermi_level_at_mid_gap": {"HSE06": "0 or -1", "screened hybrid": "0 or -1", "r²SCAN+rVV10": "0 or -1", "rev-vdW-DF2": "0 or -1"}, "charges_stable_within_the_gap": {"HSE06": [1, 0, -1, -2], "screened hybrid": [1, 0, -1, -2]}, "charge_transition_levels": [{"transition": "(+1/0)", "from_the_vacuum_eV": {"HSE06": -5.02, "screened hybrid": -5.1, "r²SCAN+rVV10": -5.04, "rev-vdW-DF2": -5.1, "r²SCAN+rVV10 with spin–orbit coupling": -5.01}, "above_the_valence_band_eV": {"HSE06": 0.19, "screened hybrid": 0.3, "r²SCAN+rVV10": 0.04, "rev-vdW-DF2": -0.02, "r²SCAN+rVV10 with spin–orbit coupling": -0.07}, "below_the_conduction_band_eV": {"HSE06": 1.38, "screened hybrid": 1.61, "r²SCAN+rVV10": 1.13, "rev-vdW-DF2": 1.13, "r²SCAN+rVV10 with spin–orbit coupling": 1.1}}, {"transition": "(0/-1)", "from_the_vacuum_eV": {"HSE06": -4.46, "screened hybrid": -4.4, "r²SCAN+rVV10": -4.46, "rev-vdW-DF2": -4.48, "r²SCAN+rVV10 with spin–orbit coupling": -4.43}, "above_the_valence_band_eV": {"HSE06": 0.76, "screened hybrid": 1.0, "r²SCAN+rVV10": 0.62, "rev-vdW-DF2": 0.6, "r²SCAN+rVV10 with spin–orbit coupling": 0.51}, "below_the_conduction_band_eV": {"HSE06": 0.81, "screened hybrid": 0.91, "r²SCAN+rVV10": 0.56, "rev-vdW-DF2": 0.51, "r²SCAN+rVV10 with spin–orbit coupling": 0.52}}, {"transition": "(-1/-2)", "from_the_vacuum_eV": {"HSE06": -3.72, "screened hybrid": -3.73, "r²SCAN+rVV10": -3.72, "rev-vdW-DF2": -3.79, "r²SCAN+rVV10 with spin–orbit coupling": -3.7}, "above_the_valence_band_eV": {"HSE06": 1.5, "screened hybrid": 1.67, "r²SCAN+rVV10": 1.35, "rev-vdW-DF2": 1.29, "r²SCAN+rVV10 with spin–orbit coupling": 1.24}, "below_the_conduction_band_eV": {"HSE06": 0.07, "screened hybrid": 0.23, "r²SCAN+rVV10": -0.18, "rev-vdW-DF2": -0.18, "r²SCAN+rVV10 with spin–orbit coupling": -0.21}, "notes_on_the_results": {"caution": ["In HSE06 the perfect sheet's own level for trapped electrons is deeper than this one or within 0.2 eV of it, so in this step the defect holds them little better, if at all."]}}], "agreement_of_the_methods": "HSE06, r²SCAN+rVV10 and rev-vdW-DF2 agree on the sign of the formation energy from the elements, and span 0.61 eV, or 12% of the largest. HSE06, screened hybrid, r²SCAN+rVV10 and rev-vdW-DF2 agree on its charge at mid-gap, though a level lies close to there. From the vacuum, the 4 functionals' (+1/0) levels span 0.08 eV, or 5% of HSE06's gap. From the vacuum, the 4 functionals' (0/-1) levels span 0.08 eV, or 5% of HSE06's gap. From the vacuum, the 4 functionals' (-1/-2) levels span 0.07 eV, or 4% of HSE06's gap.", "states": [{"charge": 1, "method": "HSE06", "net_spin_μB": 1, "structure": "One Te lies in the sheet's middle plane, with 2 Mo at 2.48 and 2.90 Å. One Mo lies in the sheet's middle plane, in a hollow, with 2 Mo at 2.65 Å and 7 Te at 2.71 (×4) and 2.91 (×3) Å. A site of Mo is empty, and around it Te–Te is 3.16 (×2), 3.26 and 3.35 Å, against 3.51 and 3.57 Å in the perfect sheet. A site of Te is empty. A site of Te is empty. A site of Mo is empty, and around it Te–Te is 3.57, 3.65 and 3.93 (×2) Å, against 3.51 and 3.57 Å in the perfect sheet. Of the host's atoms, these have drawn together: Te–Te from 3.51 to 3.16 Å (×2).", "largest_moments_μB": ["Mo 0.50", "Mo 0.45", "Mo 0.44", "Mo -0.35", "Mo -0.34", "Te 0.09", "Te 0.09"], "Bader_charges_e": ["Te -0.29", "Mo +0.65"], "one_electron_levels_in_the_gap_eV": {"HSE06": ["0.93: up, empty, 69% on Mo, 31% on Te", "1.03: up, empty, 87% on Te, 13% on Mo", "1.25: up, empty, 66% on Mo, 34% on Te", "1.42 (×2): up, empty, 72% on Mo, 29% on Te", "1.53: up, empty, 50% on Mo, 50% on Te", "0.00: down, filled, 63% on Mo, 37% on Te", "0.87: down, empty, 65% on Mo, 35% on Te", "0.91: down, empty, 67% on Mo, 33% on Te", "1.14: down, empty, 87% on Te, 13% on Mo", "1.19: down, empty, 58% on Mo, 42% on Te", "1.39: down, empty, 73% on Mo, 27% on Te", "1.45: down, empty, 69% on Mo, 31% on Te"], "r²SCAN+rVV10 with spin–orbit coupling": ["0.41: empty", "0.48 (×2): empty", "0.59: empty", "0.66: empty", "0.74: empty", "0.77: empty", "0.88 (×2): empty", "1.02: empty"]}, "charge_correction_eV": 0.64, "nearest_atoms": ["Te 0.44 0.22 0.00", "Mo -2.12 1.57 0.00", "Te 2.39 -3.18 -1.63", "Te 2.39 -3.18 1.63", "Mo 2.76 1.09 0.00", "Te -0.77 -3.28 1.67", "Te -0.77 -3.28 -1.67", "Mo -2.46 4.19 0.00", "Mo -4.57 0.53 0.00", "Te -0.78 3.04 1.82", "Te -0.78 3.04 -1.82", "Te -2.70 -0.39 -1.78", "Te -2.70 -0.39 1.79", "Te -4.19 2.74 1.68", "Te -4.19 2.74 -1.68", "Mo 4.30 -2.12 0.00", "Te 4.30 -0.13 1.83", "Te 4.30 -0.13 -1.83", "Mo -2.70 -2.44 0.00", "Mo 2.60 -5.35 0.00", "Te 2.65 2.96 1.88", "Te 2.65 2.96 -1.88", "Mo -0.88 -5.41 0.00", "Mo 1.03 3.98 0.00"], "next_states_found": [{"higher_by_eV": {"HSE06": 1.15}, "net_spin_μB": 1, "structure": "One Te lies 1.61 Å from the sheet's middle plane, in a hollow, with 2 Mo at 2.84 and 2.90 Å and 2 Te at 2.93 and 2.97 Å. A site of Mo is empty, and around it Te–Te is 3.02, 3.35, 3.40 and 3.50 Å, against 3.51 and 3.57 Å in the perfect sheet. A site of Te is empty, and around it Mo–Mo is 3.63 Å, against 3.51 Å in the perfect sheet. A site of Te is empty, and around it Mo–Mo is 3.52 Å, against 3.51 Å in the perfect sheet. Of the host's atoms, these have drawn together: Te–Te from 3.51 to 3.02 Å."}]}, {"charge": 0, "method": "HSE06", "net_spin_μB": 0, "structure": "One Te lies 1.24 Å sideways from a site of Mo, with 2 Mo at 2.56 Å. From it, that site's other neighbours are 4 Te at 3.40 Å. A site of Te is empty, and around it Mo–Mo is 2.81 Å, against 3.51 Å in the perfect sheet. A site of Te is empty, and around it Mo–Mo is 2.81 Å, against 3.51 Å in the perfect sheet. Of the host's atoms, these have drawn together: Mo–Mo from 3.51 to 2.81 Å and Mo–Mo from 3.51 to 3.11 Å (×2).", "largest_moments_μB": ["Mo 0.48", "Mo 0.48", "Mo 0.34", "Mo 0.34", "Te -0.31", "Te -0.31", "Te -0.30"], "Bader_charges_e": ["Te -0.19"], "one_electron_levels_in_the_gap_eV": {"HSE06": ["0.89: up, empty, 85% on Te, 15% on Mo", "0.98: up, empty, 60% on Mo, 40% on Te", "1.17: up, empty, 56% on Te, 44% on Mo", "1.53: up, empty, 68% on Mo, 33% on Te", "0.02: down, filled, 84% on Te, 16% on Mo", "0.84: down, empty, 71% on Mo, 30% on Te"], "r²SCAN+rVV10 with spin–orbit coupling": ["0.36: empty", "0.45: empty", "0.62: empty", "0.79: empty", "1.02 (×3): empty"]}, "nearest_atoms": ["Te 0.00 -0.08 0.00", "Mo -1.40 2.06 0.00", "Mo 1.41 2.06 0.00", "Te 1.79 -2.40 1.73", "Te -1.79 -2.40 -1.73", "Te 1.79 -2.40 -1.74", "Te -1.79 -2.40 1.74", "Te 3.27 0.73 1.65", "Te -3.27 0.73 1.66", "Te -3.27 0.73 -1.65", "Te 3.27 0.73 -1.66", "Te -1.69 3.83 -1.89", "Te 1.69 3.83 1.89", "Te -1.69 3.83 1.89", "Te 1.69 3.83 -1.89", "Mo 3.60 -1.44 0.00", "Mo -3.60 -1.44 0.00", "Mo 1.78 -4.46 0.00", "Mo -1.78 -4.47 0.00"], "next_states_found": [{"higher_by_eV": {"HSE06": 0.11}, "net_spin_μB": 0, "structure": "One Te lies in the sheet's middle plane, with 2 Mo at 2.47 and 2.88 Å. One Mo lies in the sheet's middle plane, in a hollow, with 2 Mo at 2.65 Å and 7 Te at 2.69 (×2), 2.71 (×2), 2.88 and 2.91 (×2) Å. A site of Mo is empty, and around it Te–Te is 3.10 (×2), 3.26 and 3.31 Å, against 3.51 and 3.57 Å in the perfect sheet. A site of Te is empty. A site of Te is empty. A site of Mo is empty, and around it Te–Te is 3.56, 3.60 and 3.95 (×2) Å, against 3.51 and 3.57 Å in the perfect sheet. Of the host's atoms, these have drawn together: Mo–Mo from 3.51 to 3.13 Å and Te–Te from 3.51 to 3.10 Å (×2)."}, {"higher_by_eV": {"HSE06": 0.12}, "net_spin_μB": 0, "structure": "One Te lies 1.26 Å sideways from a site of Mo, with 2 Mo at 2.56 Å and 2 Te at 3.25 Å. From it, that site's other neighbours are 2 Te at 3.54 Å. A site of Te is empty, and around it Mo–Mo is 2.83 Å, against 3.51 Å in the perfect sheet. A site of Te is empty, and around it Mo–Mo is 2.83 Å, against 3.51 Å in the perfect sheet. Of the host's atoms, these have drawn together: Mo–Mo from 3.51 to 2.83 Å and Mo–Mo from 3.51 to 3.11 Å (×2)."}]}, {"charge": -1, "method": "HSE06", "net_spin_μB": 1, "structure": "One Te lies 1.21 Å sideways from a site of Mo, with 2 Mo at 2.56 and 2.58 Å. From it, that site's other neighbours are 4 Te at 3.34 (×2) and 3.40 (×2) Å. A site of Te is empty, and around it Mo–Mo is 2.79 Å, against 3.51 Å in the perfect sheet. A site of Te is empty, and around it Mo–Mo is 2.79 Å, against 3.51 Å in the perfect sheet. Of the host's atoms, these have drawn together: Mo–Mo from 3.51 to 2.79 Å and Mo–Mo from 3.51 to 3.12 Å (×2).", "largest_moments_μB": ["Mo -0.70", "Mo 0.63", "Mo 0.53", "Mo -0.52", "Te 0.39", "Te 0.39", "Mo -0.18"], "Bader_charges_e": ["Te -0.17"], "one_electron_levels_in_the_gap_eV": {"HSE06": ["0.15: up, filled, 71% on Mo, 29% on Te", "0.19: up, filled, 84% on Te, 16% on Mo", "1.19: up, empty, 50% on Mo, 50% on Te", "0.14: down, filled, 66% on Mo, 34% on Te", "0.92: down, empty, 85% on Te, 14% on Mo", "1.30: down, empty, 51% on Te, 49% on Mo"], "r²SCAN+rVV10 with spin–orbit coupling": ["0.04: filled", "0.12: filled", "0.18: filled", "0.56: empty", "0.86: empty", "0.96: empty", "1.01: empty"]}, "charge_correction_eV": 0.63, "nearest_atoms": ["Te 0.02 -0.54 0.00", "Mo 1.40 1.62 0.00", "Mo -1.39 1.61 0.00", "Te 1.78 -2.80 1.73", "Te 1.78 -2.80 -1.73", "Te -1.82 -2.84 1.71", "Te -1.82 -2.84 -1.71", "Te -3.27 0.30 1.65", "Te -3.27 0.30 -1.65", "Te 3.27 0.30 1.65", "Te 3.27 0.30 -1.65", "Te -1.70 3.39 1.88", "Te -1.70 3.39 -1.88", "Te 1.69 3.39 1.88", "Te 1.69 3.39 -1.89", "Mo 1.81 -4.87 0.00", "Mo 3.61 -1.87 0.00", "Mo -3.65 -1.87 0.00", "Mo -1.85 -4.91 0.00"], "next_states_found": [{"higher_by_eV": {"HSE06": 0.21}, "net_spin_μB": 1, "structure": "One Te lies in the sheet's middle plane, with 2 Mo at 2.49 and 2.89 Å. One Mo lies in the sheet's middle plane, in a hollow, with 2 Mo at 2.66 Å and 7 Te at 2.69 (×2), 2.71 (×2), 2.89 and 2.91 (×2) Å. A site of Mo is empty, and around it Te–Te is 3.08 (×2), 3.29 and 3.32 Å, against 3.51 and 3.57 Å in the perfect sheet. A site of Te is empty. A site of Te is empty. A site of Mo is empty, and around it Te–Te is 3.55, 3.58 and 3.94 (×2) Å, against 3.51 and 3.57 Å in the perfect sheet. Of the host's atoms, these have drawn together: Te–Te from 3.51 to 3.08 Å (×2). Its moments are opposed (a broken-symmetry state), so this isn't a true gap between multiplets."}, {"higher_by_eV": {"HSE06": 0.21}, "net_spin_μB": 3, "structure": "One Te lies 1.21 Å sideways from a site of Mo, with 2 Mo at 2.57 Å and 2 Te at 3.28 Å. From it, that site's other neighbours are 2 Te at 3.46 Å. A site of Te is empty, and around it Mo–Mo is 2.79 Å, against 3.51 Å in the perfect sheet. A site of Te is empty, and around it Mo–Mo is 2.79 Å, against 3.51 Å in the perfect sheet. Of the host's atoms, these have drawn together: Mo–Mo from 3.51 to 2.79 Å and Mo–Mo from 3.51 to 3.12 Å (×2)."}]}, {"charge": -2, "method": "HSE06", "net_spin_μB": 0, "structure": "One Te lies 1.11 Å sideways from a site of Mo, with 2 Mo at 2.60 Å. From it, that site's other neighbours are 4 Te at 3.33 (×2) and 3.35 (×2) Å. A site of Te is empty, and around it Mo–Mo is 2.73 Å, against 3.51 Å in the perfect sheet. A site of Te is empty, and around it Mo–Mo is 2.73 Å, against 3.51 Å in the perfect sheet. Of the host's atoms, these have drawn together: Mo–Mo from 3.51 to 2.73 Å, Mo–Mo from 3.51 to 3.13 Å and Mo–Mo from 3.51 to 3.14 Å.", "largest_moments_μB": ["Mo -0.69", "Mo 0.69", "Mo 0.54", "Mo -0.54", "Mo -0.18", "Mo 0.18", "Mo 0.15"], "Bader_charges_e": ["Te -0.10"], "one_electron_levels_in_the_gap_eV": {"HSE06": ["0.21: up, filled, 67% on Mo, 33% on Te", "0.50: up, filled, 85% on Te, 15% on Mo", "1.35: up, empty, 50% on Te, 49% on Mo", "0.21: down, filled, 67% on Mo, 33% on Te", "0.50: down, filled, 85% on Te, 15% on Mo", "1.35: down, empty, 50% on Mo, 50% on Te"], "r²SCAN+rVV10 with spin–orbit coupling": ["0.26 (×2): filled", "0.36 (×2): filled", "1.00 (×2): empty"]}, "charge_correction_eV": 2.59, "nearest_atoms": ["Te 0.00 -0.61 0.00", "Mo -1.37 1.60 0.00", "Mo 1.37 1.60 0.00", "Te 1.85 -2.76 1.75", "Te -1.85 -2.75 -1.75", "Te -1.86 -2.76 1.77", "Te 1.86 -2.76 -1.77", "Te 3.27 0.32 1.65", "Te 3.27 0.32 -1.66", "Te -3.27 0.33 1.65", "Te -3.27 0.32 -1.65", "Te -1.69 3.39 -1.87", "Te 1.69 3.39 1.87", "Te -1.69 3.39 1.88", "Te 1.69 3.39 -1.88", "Mo 1.84 -4.80 0.00", "Mo -1.84 -4.80 0.00", "Mo 3.66 -1.83 0.00", "Mo -3.66 -1.83 0.00"], "next_states_found": [{"higher_by_eV": {"HSE06": 0.15}, "net_spin_μB": 2, "structure": "One Te lies 1.10 Å sideways from a site of Mo, with 2 Mo at 2.61 Å. From it, that site's other neighbours are 4 Te at 3.33 (×2) and 3.37 (×2) Å. A site of Te is empty, and around it Mo–Mo is 2.73 Å, against 3.51 Å in the perfect sheet. A site of Te is empty, and around it Mo–Mo is 2.73 Å, against 3.51 Å in the perfect sheet. Of the host's atoms, these have drawn together: Mo–Mo from 3.51 to 2.73 Å and Mo–Mo from 3.51 to 3.13 Å (×2)."}, {"higher_by_eV": {"HSE06": 0.31}, "net_spin_μB": 4, "structure": "One Te lies in the sheet's middle plane, bridging two atoms, with 2 Mo at 2.58 Å. A site of Mo is empty, and around it Te–Te is 3.44 (×3) and 3.46 Å, against 3.51 and 3.57 Å in the perfect sheet. A site of Te is empty, and around it Mo–Mo is 3.99 Å, against 3.51 Å in the perfect sheet. A site of Te is empty, and around it Mo–Mo is 3.99 Å, against 3.51 Å in the perfect sheet. Its moments are opposed (a broken-symmetry state), so this isn't a true gap between multiplets."}]}], "lowest_neutral_shapes_of_the_search": [{"method": "r²SCAN+rVV10, roughly, in the small cell", "above_the_lowest_eV": 0.0, "net_spin_μB": 0, "structure": "One Te lies 1.23 Å sideways from a site of Mo, with 2 Mo at 2.58 Å and 2 Te at 3.26 and 3.29 Å. From it, that site's other neighbours are 2 Te at 3.55 and 3.57 Å. A site of Te is empty, and around it Mo–Mo is 2.90 Å, against 3.54 Å in the perfect sheet. A site of Te is empty, and around it Mo–Mo is 2.90 Å, against 3.54 Å in the perfect sheet. Of the host's atoms, these have drawn together: Mo–Mo from 3.54 to 2.90 Å, Mo–Mo from 3.54 to 3.14 Å and Mo–Mo from 3.54 to 3.16 Å."}, {"method": "r²SCAN+rVV10, roughly, in the small cell", "above_the_lowest_eV": 0.11, "net_spin_μB": 0, "structure": "One Te lies in the sheet's middle plane, with 2 Mo at 2.50 and 3.00 Å. One Mo lies in the sheet's middle plane, in a hollow, with 2 Mo at 2.67 Å and 7 Te at 2.69 (×2), 2.72 (×2), 2.95 (×2) and 3.00 Å. A site of Mo is empty, and around it Te–Te is 3.13, 3.25 (×2) and 3.36 Å, against 3.54 and 3.59 Å in the perfect sheet. A site of Te is empty. A site of Te is empty. A site of Mo is empty, and around it Te–Te is 3.58, 3.64 and 3.91 (×2) Å, against 3.54 and 3.59 Å in the perfect sheet. Of the host's atoms, these have drawn together: Mo–Mo from 3.54 to 3.15 Å, Mo–Mo from 3.54 to 3.18 Å (×2) and Te–Te from 3.59 to 3.13 Å."}, {"method": "r²SCAN+rVV10, roughly, in the small cell", "above_the_lowest_eV": 0.12, "net_spin_μB": 4, "structure": "One Te lies 1.78 Å inwards and 0.19 Å sideways from a site of Te, with 2 Mo at 2.54 and 2.59 Å. A site of Mo is empty, and around it Te–Te is 3.30 (×2) and 3.34 (×2) Å, against 3.54 and 3.59 Å in the perfect sheet. A site of Te is empty, and around it Mo–Mo is 4.20 Å, against 3.54 Å in the perfect sheet."}, {"method": "r²SCAN+rVV10, roughly, in the small cell", "above_the_lowest_eV": 0.18, "net_spin_μB": 2, "structure": "A site of Mo is empty, and around it Te–Te is 3.16, 3.33 (×3), 3.41 and 3.50 Å, against 3.54 and 3.59 Å in the perfect sheet. A site of Te is empty, and around it Mo–Mo is 3.69 Å, against 3.54 Å in the perfect sheet. The two sites are 2.71 Å apart. Of the host's atoms, these have drawn together: Te–Te from 3.54 to 3.16 Å."}], "run_times": ["r²SCAN+rVV10 single point in our DFT code (36 atoms): 14 s on 4 vCPUs (AMD EPYC).", "r²SCAN+rVV10 rough relaxations of the search, up to eight in turn, in our DFT code, 28 runs (34 atoms): 30 to 947 s each on 4 vCPUs (AMD EPYC, Intel Xeon).", "relaxations with a learned potential, and not DFT (34 atoms): 9 s on one shared H100.", "relaxations with the learned potential PET-MAD, and not DFT (34 atoms): 74 s on 16 vCPUs (AMD EPYC).", "r²SCAN+rVV10 single point in our DFT code, 7 runs (106 to 108 atoms): 43 to 216 s each on 16 vCPUs (AMD EPYC, Intel Xeon).", "r²SCAN+rVV10 relaxation in our DFT code, 27 runs (106 atoms): 78 to 719 s each on 16 vCPUs (AMD EPYC).", "HSE06 single point in our DFT code (108 atoms): 14 s on one H100.", "HSE06 relaxation in our DFT code, 16 runs (106 atoms): 14 to 59 s each on one H200.", "HSE06 relaxation in our DFT code, 5 runs (106 atoms): 15 to 57 s each on one H100.", "HSE06 search for a lower electronic state in our DFT code (106 atoms): 178 s on one H100.", "r²SCAN+rVV10 search for a lower electronic state in our DFT code, 6 runs (106 atoms): 348 to 2,362 s each on 16 vCPUs (AMD EPYC).", "screened hybrid single point in our DFT code (108 atoms): 31 s on one H200.", "screened hybrid single point with a search for a lower electronic state in our DFT code (106 atoms): 160 s on one H100.", "rev-vdW-DF2 single point in our DFT code (108 atoms): 26 s on 16 vCPUs (AMD EPYC).", "rev-vdW-DF2 relaxation with a search for a lower electronic state in our DFT code, 5 runs (106 atoms): 74 to 348 s each on 16 vCPUs (AMD EPYC).", "r²SCAN+rVV10 spin–orbit single point in our DFT code (108 atoms): 15 s on one H200.", "r²SCAN+rVV10 spin–orbit single point with a search for a lower electronic state in our DFT code, 5 runs (106 atoms): 23 to 54 s each on one H200.", "HSE06 search for a lower electronic state in our DFT code, 4 runs (106 atoms): 57 to 214 s each on one H200.", "screened hybrid single point with a search for a lower electronic state in our DFT code, 3 runs (106 atoms): 149 to 167 s each on one H200.", "HSE06 search for a lower electronic state in our DFT code, in which at least one calculation stopped for want of memory (106 atoms): 3,125 s on 16 vCPUs (AMD EPYC).", "HSE06 search for a lower electronic state in our DFT code (106 atoms): 3,939 s on 60 vCPUs (Intel Xeon).", "screened hybrid single point with a search for a lower electronic state in our DFT code (106 atoms): 6,418 s on 32 vCPUs (Intel Xeon)."]}